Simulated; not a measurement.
{"formula": "Ge(SeO3)2", "space_group": "Pa-3", "property": "point defect", "of": {"defect": "O vacancy"}, "method": {"name": "r²SCAN supercell at one k-point, searched from several starting structures in PBEsol, corrected for its size, and set against HSE06's band edges", "program": "VASP 6.6.1, with our DFT code for the band edges and the permittivity, and pydefect 0.10.1 for the correction", "known_error": "Seven anion vacancies' levels were 0.6 eV from measured ones on average; formation energies were 0.5 eV off for Schottky and Frenkel pairs, nearly all in halides, and a like calculation of neutral oxygen vacancies was 0.8 eV off."}, "notes": ["The remaining notes are on the crystal's structure and ground state.", "The gap in r²SCAN is typically 20 to 30% too narrow, by our tests."], "caution": "Some of these results are doubtful; see the notes after them.", "structure": {"cell": {"a": 7.799}, "sites": [["Ge", "4a", 0, 0, 0], ["Se", "8c", 0.3297, 0.3297, 0.3297], ["O", "24d", 0.0279, 0.7384, 0.4699]], "relaxed_in": "r²SCAN", "starting_structure": "a calculated one from the Materials Project"}, "values": {"host_band_gap_eV": 5.09, "stable_charges": [2, 1, 0, -1, -2], "transition_levels": [{"charges": "+2/+1", "above_valence_band_eV": 1.42, "below_conduction_band_eV": 3.67}, {"charges": "+1/0", "above_valence_band_eV": 2.5, "below_conduction_band_eV": 2.59}, {"charges": "0/-1", "above_valence_band_eV": 4.67, "below_conduction_band_eV": 0.42}, {"charges": "-1/-2", "above_valence_band_eV": 4.76, "below_conduction_band_eV": 0.33}], "formation_energy_with_fermi_level_at_valence_band_top_eV": {"+2": -2.24, "+1": -0.82, "0": 1.68, "-1": 6.34, "-2": 11.1}, "formation_energy_with_fermi_level_in_mid_gap_eV": 1.68, "growth_for_these_energies": {"favours_the_defect": "most", "chemical_potentials_from_elements_at_0_K_eV": {"O": -1.15}, "in_equilibrium_with": ["elemental Se", "solid GeO₂ from the Materials Project"]}, "opposite_growth": {"chemical_potentials_from_elements_at_0_K_eV": {"O": -1.1}, "in_equilibrium_with": ["O₂ gas at 1000 K and 1 bar"], "adds_to_formation_energy_eV": 0.05}, "unpaired_electrons": {"+2": 0, "+1": 1, "0": 0, "-1": 1, "-2": 0}, "capture_of_a_carrier": {"charge_before": 1, "captures": "electron", "zero_phonon_line_eV": 2.59, "relaxation_energy_eV": 1.08, "mean_phonon_energy_meV": 60, "huang_rhys_factor": null, "classical_barrier_to_nonradiative_capture_eV": 0.53, "emission_peak_if_radiative_eV": 1.51, "emission_width_at_300_K_eV": 0.66}}, "ground_state": {"method": "r²SCAN", "program": "our DFT code", "energy_above_hull_meV_per_atom": 5, "magnetic_order": "none"}, "notes_on_the_results": {"notes": ["Charges from +2 to −2 were calculated, in a supercell of 72 atoms whose images lie 11.0 Å apart. There, at one mean-value k-point, away from Γ, VASP relaxed 13 defect structures with PBEsol, and then, with r²SCAN, the best at each charge that the defect held. A relaxation stops, often at its first step in the second functional, once it is predicted to gain under 4 meV more in the first or 8 meV in the second, and that gain is counted. One that runs out of steps may have up to 50 meV left. The size correction (after Kumagai and Oba) uses a static permittivity of 7.7.", "Aligned by the mean electrostatic potential, HSE06's valence-band top lies 0.74 eV below r²SCAN's, and its conduction-band bottom 0.44 eV above r²SCAN's, whose gap is 3.91 eV with the supercell's settings. Unless it is said below, a deep level stays put while those edges move, so its depth changes by that edge's shift.", "At a charge of +2, its nearest Se (at first 1.71 Å away) moves about 0.85 Å outwards, and its nearest Ge (at first 1.89 Å away) moves about 0.15 Å outwards. At a charge of +1, with one unpaired electron and 56% of the atoms' spin on one Se, its nearest Se (at first 1.71 Å away) moves about 0.15 Å outwards, and its nearest Ge (at first 1.89 Å away) moves about 0.2 Å outwards. At a charge of 0, its nearest Se (at first 1.71 Å away) moves about 0.1 Å inwards, and its nearest Ge (at first 1.89 Å away) moves about 0.15 Å inwards. At a charge of −1, with one unpaired electron and 54% of the atoms' spin on one Ge and one Se, its nearest Se (at first 1.71 Å away) moves by under 0.05 Å on average, and its nearest Ge (at first 1.89 Å away) moves about 0.15 Å inwards. At a charge of −2, its nearest Se (at first 1.71 Å away) moves about 0.3 Å inwards, and its nearest Ge (at first 1.89 Å away) moves about 0.2 Å inwards.", "At a charge of +1 the defect can capture an electron from the conduction-band bottom, which frees 2.59 eV. The atoms then move, by 7.0 amu^½ Å in mass-weighted distance, and give 1.08 eV to phonons, so the emission peaks at 1.51 eV. Of that relaxation, 0.29 eV is the correction for the cell's size, mostly for the ions' polarisation beyond it. The motion and its forces are only those within the cell. By the forces that set off that motion, the phonons' mean energy is 60 meV, and so the Huang–Rhys factor is 18. That makes the band 0.60 eV wide at half its height in the cold, and 0.66 eV at 300 K. The two states' parabolas cross 0.53 eV up, which is the classical barrier to capture without light. Any error in HSE06's gap passes into these energies. Stiff modes rule the phonons' mean energy, and far softer ones the atoms' motion, so that Huang–Rhys factor can't be trusted. In our tests in GaN, this method's emission peaks were 0.15 to 0.9 eV too low.", "O₂ is taken as no richer than at 1000 K and 1 bar, and all else is at 0 K. With the Fermi level less than 1.12 eV above the valence-band top its energy is below zero, so it would form until it had pushed the Fermi level back.", "The level (0/−1) lies inside r²SCAN's own conduction band, and would leave the gap if it moved with that edge to HSE06's. The level (−1/−2) lies inside r²SCAN's own conduction band, and would leave the gap if it moved with that edge to HSE06's. The charge −1 is stable by only 0.04 eV, which is within this method's error, so it may not be stable at all. HSE06 often makes so wide a gap too narrow, by a few tenths of an eV or, in the widest, by over 2 eV, so levels may lie further from one edge or both than is given, and one just inside the true gap may be missed. The edges' error also passes into the formation energies of charged states, and of those with a shallow or localised carrier.", "The remaining notes are on the crystal's structure and ground state.", "The crystal lies 5 meV per atom above another structure of this formula, one from the Materials Project in space group P2_1/c."]}, "run_times": {"this_property": ["Our DFT code, r²SCAN single point (36 atoms, 3×3×3 k-mesh): 11 s on 4 vCPUs (AMD EPYC).", "Our DFT code, HSE06 single point with band energies (36 atoms, 3×3×3 k-mesh, bands at 1 k-point): 56 s on 16 vCPUs (AMD EPYC).", "Our DFT code, r²SCAN single point with band energies (36 atoms, 54 k-points, bands at 4 k-points): 21 s on 4 vCPUs (AMD EPYC).", "Our DFT code, r²SCAN DFPT Γ-point phonons, permittivity and Born charges with their ground state (36 atoms, 3×3×3 k-mesh, further k-points of its own for the field's response): 76 s on 16 vCPUs (AMD EPYC).", "pydefect, finite-size charge corrections, 15 runs: 2 to 3 s each on 4 vCPUs, summing to 37 s.", "Its runs, timed or not, include those on the perfect crystal, and any on an element, but not those behind its hull of competing phases."]}}